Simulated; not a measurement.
{"formula": "Co8PdS8", "space_group": "Fm-3m", "property": "electric field gradients and quadrupole couplings", "method": {"name": "r²SCAN", "program": "dft", "known_error": "In our tests on 74 crystals, none a known magnet or with a U, 83 quadrupole couplings lay typically 10% from the measured ones, but small ones can be far off, and in four salts with nearly degenerate d orbitals Fe's Mössbauer splittings were mostly 1.6 to 3 times too large."}, "notes": ["The gradients are for atoms at rest. Vzz is the tensor's principal value of largest size. A coupling is the size of eQVzz/h, for the isotope's tabulated quadrupole moment Q (Stone, IAEA, INDC(NDS)-0833, 2021). A site's number counts its element's sites in the structure's order.", "The gradients are those of the magnetic state, whose order, uneven filling of the orbitals or slight distortion can give a site a gradient or an asymmetry that the structure's symmetry forbids. Where it makes a site's atoms differ, the largest is given. An NQR line leaves out the hyperfine field of that order, which would split it."], "caution": "Some of these results are doubtful; see the notes after them.", "structure": {"cell": {"a": 9.933}, "sites": [["Co", "32f", 0.3736, 0.3736, 0.3736], ["Pd", "4a", 0, 0, 0], ["S", "8c", 0.25, 0.25, 0.25], ["S", "24e", 0.2493, 0, 0]], "relaxed_in": "r²SCAN", "starting_structure": "a calculated one from the Open Quantum Materials Database"}, "values": {"sites": {"Co": {"Vzz_1e21_V_per_m2": -3.58, "asymmetry": 0.26, "Vzz_axis": "along ⟨111⟩ (towards a neighbouring S)", "isotope": "59Co", "quadrupole_coupling_size_MHz": 36.4, "highest_NQR_line_MHz": 7.74}, "Pd": {"Vzz_1e21_V_per_m2": null}, "S1": {"Vzz_1e21_V_per_m2": -0.96, "asymmetry": 0.0, "isotope": "33S", "quadrupole_coupling_size_MHz": 1.62, "highest_NQR_line_MHz": 0.808}, "S2": {"Vzz_1e21_V_per_m2": 1.08, "asymmetry": 0.5, "isotope": "33S", "quadrupole_coupling_size_MHz": 1.81, "highest_NQR_line_MHz": 0.942}}}, "ground_state": {"method": "r²SCAN", "program": "dft", "energy_above_hull_meV_per_atom": 53, "magnetic_order": "antiferromagnetic", "kind_of_order_is_decided_in_this_method": false}, "notes_on_the_results": {"notes": ["In 10²¹ V/m², Vzz comes out as +0.33 (asymmetry 0.00) at Pd. That isn't given as a value, since it's what is left of large parts that cancel, on which our codes have disagreed.", "By Löwdin's projections, Co's d orbitals hold 7.95 electrons, and dxy + dx²−y² − (dxz + dyz)/2 − dz² is −0.08, with z along the axis of Vzz. These counts move charge from anions to cations, so they compare only between sites with like neighbours, and to about 0.03 electron. A positive imbalance makes Vzz more positive, but uneven p orbitals, which aren't counted, often outweigh it.", "At S1 and S2, a coarser mesh of k-points may change the gradient by up to a quarter, or by 0.04 × 10²¹ V/m² where it is small.", "The remaining notes are on the crystal's structure and ground state.", "The magnetic order is undecided, since the lowest states are too close to rank with confidence. DFT often gives a metal weak moments that the real one lacks, so this one's may not be real."]}, "run_times": {"this_property": ["r²SCAN single point with electric field gradients, 2 runs (17 atoms, spin-polarised): 56 s (7×7×7 k-mesh) and 89 s (9×9×9 k-mesh) on 16 vCPUs (AMD EPYC).", "r²SCAN single point (17 atoms, 7×7×7 k-mesh, spin-polarised): 49 s on 16 vCPUs (AMD EPYC).", "Together these used 52 vCPU-minutes."]}}